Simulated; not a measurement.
{"formula": "MnCoRh6", "space_group": "P4/mmm", "property": "plasma frequency and Fermi velocity", "method": {"name": "r²SCAN", "program": "The DFT code and BoltzTraP2 26.3.1", "known_error": "In our tests on 28 metals, its plasma frequencies missed the measured ones by 13% in the median and were mostly too high, most of all in the magnets Fe and FeSn, at 1.7 and 2.6 times the measured."}, "notes": ["BoltzTraP2 interpolated the bands from 1521 irreducible k-points. The sums over the Fermi surface are at 300 K, without spin–orbit coupling. The plasma frequency is Drude's, unscreened. All electrons are taken to have one mean free path λ, which isn't calculated. Correlations that make electrons heavier are left out.", "These are the figures of the magnetic order that is given, and can change much with that order.", "The remaining notes are on the crystal's structure and ground state.", "r²SCAN puts the magnetic metals Cr, Fe and Co too low in energy beside many of their compounds, so one that has been made can seem unstable, most of all where that element is among its competing phases.", "r²SCAN can give a metal moments that are too large, or that the real one lacks, and can choose the wrong order."], "values": {"plasma_frequency_eV": 4.69, "rms_fermi_velocity_1e5_m_per_s": 3.24, "resistivity_times_mean_free_path_1e-16_ohm_m2": 8.03, "lowest_plasma_frequency_eV": 4.34, "highest_plasma_frequency_eV": 4.86, "resistivity_times_mean_free_path_along_best_axis_1e-16_ohm_m2": 7.68, "resistivity_times_mean_free_path_along_worst_axis_1e-16_ohm_m2": 8.85}, "structure": {"cell": {"a": 5.337, "c": 3.772}, "sites": [["Mn", "1a", 0, 0, 0], ["Co", "1c", 0.5, 0.5, 0], ["Rh", "2f", 0, 0.5, 0], ["Rh", "4k", 0.253, 0.253, 0.5]], "relaxed_in": "r²SCAN", "starting_structure": "a calculated one from the Alexandria database"}, "ground_state": {"method": "r²SCAN", "program": "dft", "energy_above_hull_meV_per_atom": 29, "magnetic_order": "antiferromagnetic"}, "notes_on_the_results": {"notes": ["The plasma frequency is 4.86 eV in the ab plane and 4.34 along c, with a root mean square of 4.69. On their own k-mesh, these sums have 1.08 states per eV and atom at the Fermi level.", "The resistivity times λ is 7.68 × 10⁻¹⁶ Ω m² in the ab plane and 8.85 along c, with a harmonic mean of 8.03."]}, "run_times": {"this_property": ["r²SCAN single point with band energies, 18 runs (16 atoms, 392 k-points, spin-polarised): from 33 s (bands at 48 k-points) to 86 s (bands at 160 k-points) on 16 vCPUs (AMD EPYC), summing to 17 min.", "BoltzTraP2, band interpolation and Boltzmann transport, 5 runs (16 atoms): from 5 s (34 bands, 48 irreducible k-points) to 27 s (36 bands, 1,521 irreducible k-points) on 4 vCPUs (AMD EPYC), summing to 53 s.", "Together these used 4.5 vCPU-hours."]}}